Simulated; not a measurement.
{"formula": "Ce(TeO3)2", "space_group": "P2_1/c", "property": "band gap", "method": {"name": "HSE06, without phonons or spin–orbit coupling, but for the values that name the coupling", "program": "dft", "known_error": "In our three tests on gaps that end in an empty f level, HSE06 without spin–orbit coupling lay 0 to 1.1 eV above the measured optical gap."}, "notes": ["The change that spin–orbit coupling makes to the gap is from HSE06 made self-consistent with it.", "HSE06's band edges weren't searched for again with the coupling, so its gap with that may really be narrower."], "caution": "The crystal's structure or ground state is in some doubt; see the notes after the results.", "structure": {"cell": {"a": 7.077, "b": 11.184, "c": 8.532, "beta": 124.44}, "sites": [["Ce", "4e", 0.2443, 0.0915, 0.003], ["Te", "4e", 0.2264, 0.0783, 0.4585], ["Te", "4e", 0.3057, 0.7236, 0.5679], ["O", "4e", 0.0305, 0.0204, 0.707], ["O", "4e", 0.0632, 0.2227, 0.3841], ["O", "4e", 0.1133, 0.597, 0.5443], ["O", "4e", 0.3544, 0.0981, 0.3161], ["O", "4e", 0.4714, 0.7517, 0.3311], ["O", "4e", 0.5002, 0.5991, 0.5873]], "relaxed_in": "r²SCAN", "starting_structure": "a measured one from the Crystallography Open Database"}, "values": {"band_gap_eV": 2.74, "gap_type": "direct", "valence_top_at": "Γ", "conduction_bottom_at": "Γ", "least_direct_gap_eV": 2.74, "band_gap_with_spin_orbit_eV": 2.61, "least_direct_gap_with_spin_orbit_eV": 2.61}, "ground_state": {"method": "r²SCAN", "program": "dft", "energy_above_hull_meV_per_atom": 0, "band_gap_eV": 1.58, "band_gap_with_spin_orbit_eV": 1.46, "magnetic_order": "none"}, "notes_on_the_results": {"notes": ["The remaining notes are on the crystal's structure and ground state.", "The ground state's band edges weren't searched for again with spin–orbit coupling, so its gap with that may be too wide."]}, "run_times": {"this_property": ["HSE06 single point with band energies (36 atoms, 18 k-points, bands at 6 k-points): 5.4 min on 32 vCPUs (AMD EPYC).", "HSE06 single point (36 atoms, 8 k-points): 2.5 min on 16 vCPUs (AMD EPYC).", "HSE06+SOC single point (36 atoms, 8 k-points): 13 min on 32 vCPUs (AMD EPYC).", "Together these used 11 vCPU-hours."]}}